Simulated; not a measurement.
{"formula": "Ga3AlN4", "space_group": "Pm", "property": "point defect", "of": {"defect": "interstitial H"}, "method": {"name": "r²SCAN supercell at one k-point, searched from several starting structures in PBEsol, corrected for its size, and set against HSE06's band edges", "program": "VASP 6.6.1, with our DFT code for the band edges and the permittivity, and pydefect 0.10.1 for the correction", "known_error": "Hydrogen's levels were 0.07 eV from measured ones on average in eight semiconductors, though in wide gaps it came out deep where a shallow state is also seen; formation energies were 0.5 eV off for Schottky and Frenkel pairs, nearly all in halides, and a like calculation of neutral oxygen vacancies was 0.8 eV off."}, "notes": ["Charges from +1 to −1 were calculated, in a supercell of 64 atoms whose images lie 9.8 Å apart. There, at one mean-value k-point, away from Γ, VASP relaxed twelve defect structures with PBEsol, and then, with r²SCAN, the best at each charge that the defect held. A relaxation stops, often at its first step in the second functional, once it is predicted to gain under 4 meV more in the first or 8 meV in the second, and that gain is counted. One that runs out of steps may have up to 50 meV left. The size correction (after Kumagai and Oba) uses a static permittivity of 9.0 to 10.1 by axis.", "H₂ is taken as no richer than at 1000 K and 1 bar, and all else is at 0 K.", "Only its likeliest places were calculated, so a lower one may have been missed. Only the nearest neighbours are listed, so longer bonds may be left out. HSE06 often makes so wide a gap too narrow, by a few tenths of an eV or, in the widest, by over 2 eV, so levels may lie further from one edge or both than is given, and one just inside the true gap may be missed. The edges' error also passes into the formation energies of charged states, and of those with a shallow or localised carrier.", "The remaining notes are on the crystal's structure and ground state.", "The gap in r²SCAN is typically 20 to 30% too narrow, by our tests."], "caution": "Some of these results are doubtful; see the notes after them.", "structure": {"cell": {"a": 5.139, "b": 3.163, "c": 5.477, "beta": 90.04}, "sites": [["Ga", "1a", 0, 0, 0], ["Ga", "1a", 0.4994, 0, 0.6653], ["Ga", "1b", 0.0001, 0.5, 0.4964], ["Al", "1b", 0.4987, 0.5, 0.1642], ["N", "1a", 0.3819, 0, 0.0055], ["N", "1a", 0.879, 0, 0.6653], ["N", "1b", 0.3798, 0.5, 0.4909], ["N", "1b", 0.8675, 0.5, 0.1642]], "relaxed_in": "r²SCAN", "starting_structure": "a calculated one from the Materials Project"}, "values": {"host_band_gap_eV": 3.72, "stable_charges": [1, -1], "transition_levels": [{"charges": "+1/-1", "above_valence_band_eV": 2.87, "below_conduction_band_eV": 0.85}], "formation_energy_with_fermi_level_at_valence_band_top_eV": {"+1": 0.18, "-1": 5.92}, "formation_energy_with_fermi_level_in_mid_gap_eV": 2.03, "growth_for_these_energies": {"favours_the_defect": "most", "chemical_potentials_from_elements_at_0_K_eV": {"H": -0.71}, "in_equilibrium_with": ["H₂ gas at 1000 K and 1 bar"]}}, "ground_state": {"method": "r²SCAN", "program": "our DFT code", "energy_above_hull_meV_per_atom": 4, "magnetic_order": "none"}, "notes_on_the_results": {"notes": ["Aligned by the mean electrostatic potential, HSE06's valence-band top lies 0.58 eV below r²SCAN's, and its conduction-band bottom 0.26 eV above r²SCAN's, whose gap is 2.88 eV with the supercell's settings. Unless it is said below, a deep level stays put while those edges move, so its depth changes by that edge's shift.", "The level (+1/−1) takes more than one electron at once (negative U), and there the charge 0 lies 0.60 eV higher with its electron self-trapped (and its self-interaction taken out).", "At a charge of +1, it has 1 N at 1.04 Å. At a charge of −1, it has 3 Ga at 1.79 to 1.81 Å.", "These further numbers aren't settled. The distortion that traps the electron costs 1.20 eV, so that its light would peak at 2.28 eV.", "With the Fermi level at the valence-band top, the formation energy is 3.65 eV at a charge of 0. By these runs that charge is never stable.", "The remaining notes are on the crystal's structure and ground state.", "An estimate puts this formula's other structure higher. It rests on a stored DFT result in our DFT code's r²SCAN."]}, "run_times": {"this_property": ["Our DFT code, r²SCAN single point (8 atoms, 90 k-points): 5 s on 4 vCPUs (AMD EPYC 9R45).", "Our DFT code, HSE06 single point with band energies (8 atoms, 108 k-points, bands at 1 k-point): 26 s on 16 vCPUs (Intel Xeon).", "Our DFT code, r²SCAN single point with band energies (8 atoms, 216 k-points, bands at 4 k-points): 6 s on 4 vCPUs (AMD EPYC 9R45).", "Our DFT code, r²SCAN DFPT Γ-point phonons, permittivity and Born charges with their ground state (8 atoms, 168 k-points, further k-points of its own for the field's response): 50 s on 4 vCPUs (Intel Xeon Platinum 8488C).", "pydefect, finite-size charge corrections, 18 runs: 2 to 3 s each on 4 vCPUs, summing to 45 s.", "Its runs, timed or not, include those on the perfect crystal, and any on an element, but not those behind its hull of competing phases."]}}